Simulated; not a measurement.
{"step": "HCHO* → HCO* + H*", "covered_by": "CH2CHCH2*, 3 in the cell, or 2.7 a nm²", "face": "Mo(110)", "about": "Part of a network of reactions for the thermal atomic layer deposition of Mo on itself. The slab was cut from the crystal at rev-vdW-DF2's lattice (a = 3.149 Å), and is 6.7 Å thick, with its lowest 50% of atoms held. In rev-vdW-DF2's tests of this slab with Cl, CO and an adatom, a finer k-mesh than the energies' moved an energy of adsorption by up to 0.03 eV (1.5%), a wider cell (where the site was the same) by 0.02 eV (0.8%), and more held layers by 0.02 eV (0.9%), where the percentages are of those energies' mean size. ", "method": "Plane-wave PAW DFT in our DFT code. rev-vdW-DF2 made the structures and vibrations, from starts that learned potentials proposed, and r²SCAN+rVV10, optB88-vdW and RPBE are single points on those structures. optB88-vdW is close kin to rev-vdW-DF2, so their agreement shows little. RPBE has no dispersion, so it binds large fragments too weakly, to the slab and to each other. A star marks what is adsorbed. Energies are electronic, with no zero-point energy unless they say so. PET-MAD ran with D3 dispersion. The slab is Mo64, with its lowest 32 atoms held, in a cell of 1.12 nm² by 22.5 Å, with a dipole correction. Its k-mesh is 2×2 shifted for structures and 3×3 for energies, which are extrapolated from a Gaussian smearing of 0.2 eV. Each energy had a search for lower electronic states. rev-vdW-DF2's also tested for a magnet, and the other methods have spin only where it found one. In a bond or a structure the slab's atoms are marked (s) and the layer's (l), and z is from the slab's highest atom under the layer alone. Atoms count as bonded within 1.22 times the sum of their covalent radii plus 0.1 Å, and hollows of different stacking aren't told apart. Wavenumbers are with the slab held still, so by the reduced mass the stretch of a bond to one of its atoms is too low, by up to about half where that atom is much the lighter. The layer is held still too, so the stretch of a heavy atom's bond to one of its light atoms can be several times too low. The layer's copies are spectators, and whatever the equation names is added to them. Every structure has that same count, which stay whole on the slab but are arranged anew, and its energy is taken against the layer alone, as its own search arranged it, which needn't be the lowest way. What is added can squeeze the spectators into the rest of a small cell, which can cost more than on a wide face at this coverage. Only a metal atom that is added, bare or in a complex, may bond to spectators, and not if one of its ligands is their like. Any other bond to one counts as another species, and so as another step. Whether such a layer would form, or last at a process's temperature, isn't tested here. Each reactant and product is at its lowest found, in a cell of its own with the whole layer.", "the_layer_alone_in_rev-vdW-DF2": {"copies_by_their_bonds": {"C to 1 Mo; C to 2 Mo; C to 3 Mo; H to 1 Mo (×2)": 2, "C to 1 Mo; C to 3 Mo (×2); H to 1 Mo (×2)": 1}}, "search": "The learned potential PET-MAD began 18 scans and 40 guesses with the bonds half made, tried tops in 64 further arrangements of the spectators, and refined the lowest. DFT tried 3 of its lowest paths, and a lower one may exist. Moves between sites, of the spectators too, are taken to be faster than the step.", "known_errors": ["Against 15 barriers of small molecules on Ru, Rh, Ir and NiAl, derived from measurements (three are those of functionals that match molecular beams, one of them RPBE), the mean absolute error was 0.41 eV (46% of the mean size) in rev-vdW-DF2, 0.50 (55%) in r²SCAN+rVV10, 0.35 (39%) in optB88-vdW and 0.16 (18%) in RPBE. On average rev-vdW-DF2 put the 7 from the gas 0.56 eV (77%) too low, the 5 splittings on the surface 0.29 eV (31%) too low and the 3 recombinations 0.28 eV (22%) too high. In rev-vdW-DF2, 29 differences between them of over 0.2 eV (0.87 on average) were 58% off, and 86% had the right sign. So rev-vdW-DF2 missed our pass mark (0.2 eV and 25%, with differences under 50% off and 85% right in sign). RPBE met it. Trends between faces are barely tested. No measured case had a halogen, a precursor or a large ligand, or was on Mo or a silicide.", "That check is of clean faces. Among spectators only two values were checked, water's binding among O on Ru and CO's barrier to burning among O on Rh (with 0.44 of a layer, against the measured 0.5), and the mean absolute error was 0.18 eV (20% of the mean size) in rev-vdW-DF2, 0.33 (37%) in r²SCAN+rVV10, 0.18 (21%) in optB88-vdW and 0.27 (30%) in RPBE. These are too few for a pass.", "A lower arrangement may exist. A fragment that is no step's reactant has seldom had such a start.", "Of 161 random states and tops on covered faces, a search twice as long from another seed found one lower by over 0.1 eV for 29 (18%), by 1.12 eV at most, and only a higher one for 25. It found one for 1 of the 2 that had none.", "In 14 random cases with no spin in the narrower cells, VASP's r²SCAN+rVV10 gave the saddles' heights over their two ends within 0.008 eV of this program's on average (1.0% of their mean size), and 0.04 eV at worst."], "outcome": "The top is a saddle that was converged on DFT's forces, with a negative curvature along its mode. DFT relaxations from its two sides gave the structures before and after it. Those could stop at 0.05 eV/Å, so either may be a shelf and no true minimum.", "top_above_the_reactants_eV": {"covered": {"rev-vdW-DF2": 0.46, "r²SCAN+rVV10": 0.49, "optB88-vdW": 0.51, "RPBE": 0.47, "range": "0.05 eV, 10% of their mean size (0.05 eV without RPBE)"}, "clean": {"rev-vdW-DF2": 0.41, "r²SCAN+rVV10": 0.43, "optB88-vdW": 0.43, "RPBE": 0.42}}, "top_above_the_free_molecule_eV": {"covered": {"rev-vdW-DF2": -1.74, "r²SCAN+rVV10": -2.0, "optB88-vdW": -1.68, "RPBE": -0.81, "range": "1.19 eV, 76% of their mean size (0.32 eV without RPBE)", "signs": "agree"}, "clean": {"rev-vdW-DF2": -1.98, "r²SCAN+rVV10": -2.25, "optB88-vdW": -1.9, "RPBE": -1.15}}, "top_above_the_products_eV": {"covered": {"rev-vdW-DF2": 1.08, "r²SCAN+rVV10": 1.18, "optB88-vdW": 1.09, "RPBE": 1.06, "range": "0.12 eV, 11% of their mean size (0.10 eV without RPBE)"}, "clean": {"rev-vdW-DF2": 0.87, "r²SCAN+rVV10": 0.93, "optB88-vdW": 0.88, "RPBE": 0.84}}, "reaction_energy_eV": {"covered": {"rev-vdW-DF2": -0.62, "r²SCAN+rVV10": -0.69, "optB88-vdW": -0.58, "RPBE": -0.59, "range": "0.11 eV, 18% of their mean size (0.11 eV without RPBE)", "signs": "agree"}, "clean": {"rev-vdW-DF2": -0.46, "r²SCAN+rVV10": -0.49, "optB88-vdW": -0.44, "RPBE": -0.42}}, "rise_of_the_top_from_the_clean_face_eV": {"rev-vdW-DF2": 0.24, "r²SCAN+rVV10": 0.25, "optB88-vdW": 0.21, "RPBE": 0.33, "range": "0.12 eV, 47% of their mean size (0.04 eV without RPBE)", "signs": "agree"}, "rates": {"about": "By transition-state theory, at kT/h over the highest in free energy of the top and the two sides, with no tunnelling, diffusion or count of equivalent paths. Where two fragments meet, a constant is per site, and is to be multiplied by both coverages. The adsorbate's atoms vibrate harmonically on a rigid slab, with imaginary modes and those under 50 cm⁻¹ raised to that, which understates the entropy of what is loosely bound. They leave out the layer's own vibrations and the entropy of its arrangements.", "°C": [200, 300, 400], "forward": {"rev-vdW-DF2_zero_point_change_to_the_top_eV": -0.12, "rev-vdW-DF2_prefactor_over_the_top_at_300_°C_per_s": "9.1e+12", "log10_rate_constant_per_s": {"rev-vdW-DF2": [9.3, 10.0, 10.5], "r²SCAN+rVV10": [8.9, 9.7, 10.2], "optB88-vdW": [8.8, 9.6, 10.1], "RPBE": [9.2, 9.9, 10.4], "range": [0.5, 0.4, 0.4], "range_without_RPBE": [0.5, 0.4, 0.4]}}, "backward": {"rev-vdW-DF2_zero_point_change_to_the_top_eV": 0.0, "rev-vdW-DF2_prefactor_over_the_top_at_300_°C_per_s": "9.1e+12", "log10_rate_constant_per_s": {"rev-vdW-DF2": [1.4, 3.5, 4.9], "r²SCAN+rVV10": [0.3, 2.6, 4.1], "optB88-vdW": [1.3, 3.4, 4.8], "RPBE": [1.6, 3.6, 5.1], "range": [1.3, 1.0, 1.0], "range_without_RPBE": [1.1, 0.9, 0.8]}}, "from_the_gas": {"about": "Of an ideal gas that is trapped at every collision, and then either leaves or takes this step, on 15 sites a nm². It assumes a free way to where the path begins, which may be a ready hole in the layer, so the real chance may be orders of magnitude lower.", "collisions_per_site_and_s_at_10_Pa": [15000.0, 13000.0, 12000.0], "log10_chance_per_collision_if_the_way_in_is_free": {"rev-vdW-DF2": [0.0, 0.0, 0.0], "r²SCAN+rVV10": [0.0, 0.0, 0.0], "optB88-vdW": [0.0, 0.0, 0.0], "RPBE": [0.0, 0.0, 0.0], "range": [0.0, 0.0, 0.0], "range_without_RPBE": [0.0, 0.0, 0.0]}}}, "in_rev-vdW-DF2": {"apart": {"HCHO*": "C to 3 Mo; H to 1 Mo; O to 2 Mo", "HCO*": "C to 3 Mo; O to 2 Mo", "H*": "H to 3 Mo"}, "along_the_path": {"before": {"eV_against_the_top_on_the_structures_mesh": -0.3, "parting_C1–H2_Å": 1.13, "bonded": "C to 2 Mo; O to 2 Mo"}, "top": {"eV_against_the_top_on_the_structures_mesh": 0.0, "parting_C1–H2_Å": 1.48, "bonded": "C to 2 Mo; H to 1 Mo; O to 2 Mo"}, "after": {"eV_against_the_top_on_the_structures_mesh": -0.42, "parting_C1–H2_Å": 2.19, "bonded": "C to 2 Mo; H to 3 Mo; O to 2 Mo"}}, "at_the_top": {"bonds_to_the_slab_Å": {"C1–Mo(s)": [2.15, 2.27], "H2–Mo(s)": [1.86], "O4–Mo(s)": [2.2, 2.22]}, "own_bonds_Å": {"C1–H3": 1.11, "C1–O4": 1.36}, "bader_charge_e": -1.09, "bader_charges_e": {"C1": 0.15, "H2": -0.17, "H3": 0.03, "O4": -1.1}, "work_function_eV": {"the_layer_alone": 3.64, "with_it": 3.61}, "wavenumbers_cm-1": "935i 218 223 287 369 550 799 820 1063 1224 1499 2900", "to_the_nearest_spectators_Å": ["H3–H(l) 2.16", "H2–H(l) 2.24", "O4–H(l) 2.48"], "structure_Å": "C1 0.00 0.00 1.65; H2 -1.21 0.83 1.42; H3 -0.03 -0.55 2.61; O4 0.96 0.97 1.64; Mo(s) 1.47 -0.34 -0.05; Mo(s) -1.28 -0.31 -0.05; Mo(s) 0.46 2.27 -0.08; H(l) -1.93 -1.56 2.39; H(l) -3.11 1.61 2.29; H(l) 0.90 3.34 2.35"}}, "doubts": ["The barrier to getting through the layer from the gas has no estimate here, and may be what limits this step."], "run_times": ["a search for a fragment's layers with the learned potential PET-MAD (128 atoms): 2,305 s on 16 vCPUs (AMD EPYC).", "anneals by molecular dynamics, and relaxations with a learned potential, and not DFT (88 atoms): 115 s on one shared H100.", "relaxations with a learned potential, and not DFT (88 atoms): 1 s on one shared H100.", "rev-vdW-DF2 relaxation of a slab in our DFT code, 4 runs (88 atoms): 65 to 91 s each on 16 vCPUs (AMD EPYC).", "rev-vdW-DF2 single point on a slab in our DFT code, with a search for lower electronic states, 4 runs (88 to 92 atoms): 32 to 308 s each on 16 vCPUs (AMD EPYC).", "a search for a fragment's poses with the learned potential PET-MAD (68 atoms): 79 s on 16 vCPUs (AMD EPYC).", "a search for a step's saddles with the learned potential PET-MAD, 2 runs (68 to 92 atoms): 468 to 1,211 s each on 16 vCPUs (AMD EPYC, Intel Xeon).", "a search for a fragment's poses among spectators with the learned potential PET-MAD (92 atoms): 692 s on 16 vCPUs (Intel Xeon).", "rev-vdW-DF2 search for a saddle and its ends in our DFT code, with the learned potential PET-MAD choosing the steps (92 atoms): 814 s on 16 vCPUs (AMD EPYC).", "r²SCAN+rVV10 single point on a slab in our DFT code, with a search for lower electronic states, 2 runs (88 to 92 atoms): 117 to 129 s each on 16 vCPUs (AMD EPYC).", "optB88-vdW single point on a slab in our DFT code, with a search for lower electronic states, 2 runs (88 to 92 atoms): 44 to 156 s each on 16 vCPUs (AMD EPYC, Intel Xeon).", "RPBE single point on a slab in our DFT code, with a search for lower electronic states, 2 runs (88 to 92 atoms): 41 to 55 s each on 16 vCPUs (AMD EPYC, Intel Xeon).", "rev-vdW-DF2 force constants of an adsorbate by finite differences in our DFT code (92 atoms): 467 s on 16 vCPUs (Intel Xeon)."]}